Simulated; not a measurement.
{"formula": "Ru5PdAl6", "space_group": "Immm", "property": "optical response and colour of a metal", "method": {"name": "r²SCAN", "program": "dft", "known_error": "In our tests on 21 metals, its reflectance near 633 nm missed the measured one by 4 percentage points in the median, but by 19 to 28 in copper, TiN and AuAl₂, and in an earlier test by 38 in VN."}, "notes": ["The spectrum is that of independent particles, without local fields or spin–orbit coupling. The free electrons' damping isn't calculated, but taken as 0.1 eV. The transitions between bands are smeared by 0.1 eV, and their lifetimes, which would smooth peaks and dips, are left out.", "A reflectance is a flat surface's at normal incidence, and the colour is that of its mirror reflection in daylight. They and ε are means over polarisations. The film is free-standing and has that mean ε, and the sunlight is AM1.5G. The sphere is far smaller than the wavelength, and a value for a range is a mean over photon energy. The dip is the lowest clear local minimum from 390 to 750 nm, and its place is only rough.", "The lowest plasmon is taken as the first energy at which ε₁ rises through zero with an ε₂ under 2, or under 5 if that zero is sharp. The strongest peak of energy loss can lie far higher. Over 8 eV ε₁ often grazes zero, so the plasmon can be many eV wide, and another zero could have counted. Its energy hasn't been tested against measurement."], "structure": {"cell": {"a": 4.225, "b": 5.99, "c": 12.655}, "sites": [["Ru", "2a", 0, 0, 0], ["Ru", "4i", 0, 0, 0.3392], ["Ru", "4j", 0.5, 0, 0.1682], ["Pd", "2d", 0.5, 0, 0.5], ["Al", "4h", 0, 0.2629, 0.5], ["Al", "8l", 0, 0.2434, 0.1706]], "relaxed_in": "r²SCAN", "starting_structure": "a calculated one from the Alexandria database"}, "values": {"unscreened_plasma_energy_of_free_electrons_eV": 5.09, "least_unscreened_plasma_energy_over_polarisations_eV": 4.46, "polarisation_of_plasmon_and_onset": "along a", "lowest_plasmon_eV": 23.01, "interband_onset_eV": null, "reflectance_percent": {"450 nm": 41, "550 nm": 37, "633 nm": 34, "650 nm": 36}, "permittivity_at_633_nm": {"ε1": 1.2, "ε2": 7.2}, "dip_in_reflectance": {"wavelength_nm": 620, "reflectance_percent": 34}, "interband_ε2": {"0.5 eV": 69, "0.75 eV": 23, "1 eV": 13, "1.25 eV": 8.1, "1.5 eV": 6.1, "2 eV": 7.2, "3 eV": 11, "5 eV": 6.0}, "colour_CIELAB": {"L*": 67, "a*": -1, "b*": -5, "C*": 5}, "sunlight_absorbed_by_an_opaque_piece_percent": 40, "daylight_through_a_10_nm_film_percent": 43, "width_of_hyperbolic_range_eV": 0.0, "absorption_of_a_small_sphere_in_water_um2_per_um3": {"400 to 700 nm": 19, "700 to 1350 nm": 10}, "mean_interband_ε2_from_800_to_2500_nm": 18}, "ground_state": {"method": "r²SCAN", "program": "dft", "energy_above_hull_meV_per_atom": 2, "magnetic_order": "none"}, "notes_on_the_results": {"notes": ["The free electrons' plasma energy is 5.09 eV (5.5 along a, 5.2 along b and 4.5 along c). The plasmon is given for light polarised along a, where the crystal conducts best. That polarisation's ε₁ first rises through zero at 1.87 eV, but with an ε₂ of 6.4 that is too damped to count as a plasmon. The lowest zero that is sharp, or has little loss, is the plasmon at 23.01 eV.", "Up to 8 eV, the mean ε₂ of the transitions between bands has local peaks of 12 at 2.8 eV and 8.3 at 7.0 eV. For light polarised along a, the ε₂ of the transitions between bands is already over 1 at 0.3 eV, the lowest energy that is looked at, so no onset is given. A clear window, in which it stays under 1 just above the plasmon, is looked for only where the plasmon lies under 5 eV.", "At 633 nm, by axis, ε is 1.6 + 6.8i along a, −0.24 + 7.2i along b and 2.2 + 7.7i along c. Depending on the polarisation, it reflects 32% along a, 38% along b and 33% along c, a contrast of 6 points.", "Between 0.5 and 5 eV, a small sphere of it in water absorbs with its most prominent peak at 1.72 eV, where its cross-section for each volume is 28 μm² per μm³ and ε is −3.1 + 6.0i for the polarisation that absorbs most. By 5 eV that cross-section has risen further, to 60. The sphere's plasmon needs ε₁ near −3.5 and a small ε₂.", "From 3.88 eV to 4.51 eV, ε₁ is negative for one polarisation and positive for another, and that is the widest of several such stretches. But to count as hyperbolic it has to be larger in size than ε₂ in both, and no such range is 0.05 eV wide. Within that stretch it comes nearest at 4.00 eV, where ε is −0.63 + 9.4i along a, 1.9 + 7.6i along b and 1.2 + 9.4i along c."]}, "run_times": {"this_property": ["r²SCAN single point with independent-particle optics (12 atoms, 432 k-points, 141 bands, k·p interpolation between the k-points): 2.3 min on 4 vCPUs (AMD EPYC)."]}}